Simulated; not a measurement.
{"material": "amorphous Hf₀.₇P₀.₃O₂.₁₅ on GaN", "family": "amorphous insulators on GaN and silicon carbide", "design": {"channel": "GaN", "host": "Hf", "guest": "P", "share": 0.3, "nitrogen": 0}, "what": "one periodic stack of amorphous Hf₀.₇P₀.₃O₂.₁₅ and GaN(0001), with two interfaces", "formula": "Ga120Hf24H18N120O82P10", "method": "Quenched from the melt with the learned potential PET-MAD, and partly relaxed in r²SCAN with the channel's inner planes held. The barriers use this stack's line-up, HSE06 edges for the channel, and dielectric-dependent PBE0 edges for the vibrating glass. The channel is two mirrored halves, whose backs are capped with hydrogen and face each other across a gap.", "check_against_measurements": {"summary": "Barriers for holes were compared with 18 photoemission values from three groups, mostly of simple oxides on GaN. A change of insulator within one group's values was 0.63 eV off, against 1.03 eV for predicting no change, but among the metal oxides alone it was hardly better than predicting no change. Barriers for electrons failed the same check (1.6 eV off, no better than no change), and oxynitrides, the interface's own dipole and the other properties are unchecked.", "properties": {"barrier for holes": {"bar": "missed, with an error in a change of 0.63 eV, where 0.5 was allowed and predicting no change gives 1.03", "least_change_taken_as_resolved": "0.65 eV"}}, "failed": {"barrier for electrons": "an error in a change of 1.63 eV, against a bar of 0.50 and 1.60 for predicting no change"}}, "known_limit": "Against 12 measured cases on GaN and SiC, ten of this method's conduction edges were within about 0.8 eV, as often high as low. MgO's was about 3 eV too low, and that of an oxide of Al and Ti 1.5 eV too high. So a change in the barrier for electrons between insulators was no better than predicting none.", "caveats": ["By our own rule, a cell is partly crystallised if its cations' strongest Bragg peak is over half a perfect crystal's. Glassy ones have 0.15 to 0.4 of it, and some lie between.", "The hybrid's gaps of these glasses can miss those of real films by about 2 eV either way. Silica's is 9.9 eV against a measured 8.9 (Afanas'ev and Stesmans, 2000), and MgO's barriers on GaN are 2.3 eV for holes and 0.1 for electrons, against a measured 1.2 and 2.8 (Supardan and colleagues, 2019)."], "against_photoemission": "This very pair wasn't compared. In the check's HfO₂ on GaN, the barrier for holes is 0.31 eV above the median of 2 series of measurements (whose values span 1.3 eV). This design may miss by another amount.", "quench_ps": 13.8, "partly_crystallised": false, "strongest_bragg_peak_of_the_cations": 0.306, "barriers_ev": {"electrons": 2.9, "holes": 1.163}, "r2scan_gap_at_one_k_point_ev": 1.932, "largest_force_left_ev_angstrom": 0.384, "structure_from_learned_potential": {"lattice_angstrom": [[9.567, 5.524, 0.0], [-9.567, 5.524, 0.0], [0.0, 0.0, 46.081]], "sites_fractional": [["Ga", 0.0015, 0.501, 0.6079], ["Ga", 0.1743, 0.8387, 0.6101], ["Ga", 0.0045, 0.0025, 0.6106], ["Ga", 0.1697, 0.3362, 0.6057], ["Ga", 0.3389, 0.6689, 0.6144], ["Ga", 0.3363, 0.1697, 0.6042], ["Ga", 0.5008, 0.5047, 0.6067], ["Ga", 0.6705, 0.8383, 0.6097], ["Ga", 0.5059, 0.0001, 0.6084], ["Ga", 0.6649, 0.3307, 0.6069], ["Ga", 0.8355, 0.6679, 0.6009], ["Ga", 0.8348, 0.1658, 0.6081], ["N", 0.1709, 0.6695, 0.5972], ["N", 0.3401, 0.0029, 0.5943], ["N", 0.1669, 0.1655, 0.5937], ["N", 0.3347, 0.5054, 0.5943], ["N", 0.5012, 0.8301, 0.5952], ["N", 0.5035, 0.3391, 0.5933], ["N", 0.6702, 0.6711, 0.5944], ["N", 0.8387, 0.9997, 0.5948], ["N", 0.6713, 0.169, 0.594], ["N", 0.8318, 0.499, 0.594], ["N", 0.004, 0.8357, 0.5956], ["N", 0.0001, 0.3344, 0.5944], ["Ga", 0.169, 0.6675, 0.5538], ["Ga", 0.3348, 0.9997, 0.5521], ["Ga", 0.1658, 0.1662, 0.5517], ["Ga", 0.3333, 0.5021, 0.5524], ["Ga", 0.4993, 0.8317, 0.5532], ["Ga", 0.5008, 0.3346, 0.5514], ["Ga", 0.6655, 0.6678, 0.5515], ["Ga", 0.8339, 0.9995, 0.5528], ["Ga", 0.6671, 0.166, 0.5521], ["Ga", 0.8331, 0.4982, 0.5512], ["Ga", 0.0029, 0.8363, 0.5521], ["Ga", 0.9993, 0.3329, 0.5521], ["N", 0.0, 0.5, 0.5386], ["N", 0.1667, 0.8333, 0.5386], ["N", 0.0, 0.0, 0.5386], ["N", 0.1667, 0.3333, 0.5386], ["N", 0.3333, 0.6667, 0.5386], ["N", 0.3333, 0.1667, 0.5386], ["N", 0.5, 0.5, 0.5386], ["N", 0.6667, 0.8333, 0.5386], ["N", 0.5, 0.0, 0.5386], ["N", 0.6667, 0.3333, 0.5386], ["N", 0.8333, 0.6667, 0.5386], ["N", 0.8333, 0.1667, 0.5386], ["Ga", 0.0, 0.5, 0.4961], ["Ga", 0.1667, 0.8333, 0.4961], ["Ga", 0.0, 0.0, 0.4961], ["Ga", 0.1667, 0.3333, 0.4961], ["Ga", 0.3333, 0.6667, 0.4961], ["Ga", 0.3333, 0.1667, 0.4961], ["Ga", 0.5, 0.5, 0.4961], ["Ga", 0.6667, 0.8333, 0.4961], ["Ga", 0.5, 0.0, 0.4961], ["Ga", 0.6667, 0.3333, 0.4961], ["Ga", 0.8333, 0.6667, 0.4961], ["Ga", 0.8333, 0.1667, 0.4961], ["N", 0.1667, 0.6667, 0.4823], ["N", 0.3333, 1.0, 0.4823], ["N", 0.1667, 0.1667, 0.4823], ["N", 0.3333, 0.5, 0.4823], ["N", 0.5, 0.8333, 0.4823], ["N", 0.5, 0.3333, 0.4823], ["N", 0.6667, 0.6667, 0.4823], ["N", 0.8333, 1.0, 0.4823], ["N", 0.6667, 0.1667, 0.4823], ["N", 0.8333, 0.5, 0.4823], ["N", 0.0, 0.8333, 0.4823], ["N", 1.0, 0.3333, 0.4823], ["Ga", 0.1667, 0.6667, 0.4398], ["Ga", 0.3333, 1.0, 0.4398], ["Ga", 0.1667, 0.1667, 0.4398], ["Ga", 0.3333, 0.5, 0.4398], ["Ga", 0.5, 0.8333, 0.4398], ["Ga", 0.5, 0.3333, 0.4398], ["Ga", 0.6667, 0.6667, 0.4398], ["Ga", 0.8333, 1.0, 0.4398], ["Ga", 0.6667, 0.1667, 0.4398], ["Ga", 0.8333, 0.5, 0.4398], ["Ga", 0.0, 0.8333, 0.4398], ["Ga", 1.0, 0.3333, 0.4398], ["N", 0.0, 0.5, 0.4259], ["N", 0.1667, 0.8333, 0.4259], ["N", 0.0, 0.0, 0.4259], ["N", 0.1667, 0.3333, 0.4259], ["N", 0.3333, 0.6667, 0.4259], ["N", 0.3333, 0.1667, 0.4259], ["N", 0.5, 0.5, 0.4259], ["N", 0.6667, 0.8333, 0.4259], ["N", 0.5, 0.0, 0.4259], ["N", 0.6667, 0.3333, 0.4259], ["N", 0.8333, 0.6667, 0.4259], ["N", 0.8333, 0.1667, 0.4259], ["Ga", 0.0, 0.5, 0.3834], ["Ga", 0.1667, 0.8333, 0.3834], ["Ga", 0.0, 0.0, 0.3834], ["Ga", 0.1667, 0.3333, 0.3834], ["Ga", 0.3333, 0.6667, 0.3834], ["Ga", 0.3333, 0.1667, 0.3834], ["Ga", 0.5, 0.5, 0.3834], ["Ga", 0.6667, 0.8333, 0.3834], ["Ga", 0.5, 0.0, 0.3834], ["Ga", 0.6667, 0.3333, 0.3834], ["Ga", 0.8333, 0.6667, 0.3834], ["Ga", 0.8333, 0.1667, 0.3834], ["N", 0.1667, 0.6667, 0.3695], ["N", 0.3333, 1.0, 0.3695], ["N", 0.1667, 0.1667, 0.3695], ["N", 0.3333, 0.5, 0.3695], ["N", 0.5, 0.8333, 0.3695], ["N", 0.5, 0.3333, 0.3695], ["N", 0.6667, 0.6667, 0.3695], ["N", 0.8333, 1.0, 0.3695], ["N", 0.6667, 0.1667, 0.3695], ["N", 0.8333, 0.5, 0.3695], ["N", 0.0, 0.8333, 0.3695], ["N", 1.0, 0.3333, 0.3695], ["H", 0.3333, 1.0, 0.3474], ["H", 0.1667, 0.1667, 0.3474], ["H", 0.3333, 0.5, 0.3474], ["H", 0.5, 0.8333, 0.3474], ["H", 0.6667, 0.6667, 0.3474], ["H", 0.6667, 0.1667, 0.3474], ["H", 0.8333, 0.5, 0.3474], ["H", 0.0, 0.8333, 0.3474], ["H", 1.0, 0.3333, 0.3474], ["Ga", 0.0007, 0.5027, 0.9988], ["Ga", 0.1683, 0.8372, 0.0042], ["Ga", 0.9983, 0.0061, 0.0013], ["Ga", 0.1726, 0.3336, 0.0001], ["Ga", 0.3348, 0.6689, 0.9992], ["Ga", 0.3304, 0.1654, 0.0036], ["Ga", 0.5064, 0.5024, 0.9979], ["Ga", 0.6645, 0.8334, 0.9996], ["Ga", 0.4958, 0.9961, 0.0025], ["Ga", 0.6541, 0.3204, 0.9967], ["Ga", 0.8321, 0.6664, 0.0024], ["Ga", 0.8323, 0.172, 0.9971], ["N", 0.1657, 0.6661, 0.0143], ["N", 0.3328, 0.9996, 0.0167], ["N", 0.1657, 0.1664, 0.0158], ["N", 0.3386, 0.5022, 0.0125], ["N", 0.5005, 0.8334, 0.0147], ["N", 0.4995, 0.3342, 0.0137], ["N", 0.6688, 0.6698, 0.0145], ["N", 0.8287, 0.0036, 0.0131], ["N", 0.6637, 0.1649, 0.0138], ["N", 0.8262, 0.4923, 0.0112], ["N", 0.9971, 0.8366, 0.0147], ["N", 0.0047, 0.3376, 0.0121], ["Ga", 0.1669, 0.6657, 0.0565], ["Ga", 0.3338, 0.0001, 0.058], ["Ga", 0.1664, 0.1667, 0.0573], ["Ga", 0.3347, 0.5004, 0.0554], ["Ga", 0.5003, 0.8332, 0.0566], ["Ga", 0.5012, 0.3346, 0.056], ["Ga", 0.6663, 0.6672, 0.0565], ["Ga", 0.8318, 0.0007, 0.0557], ["Ga", 0.6669, 0.1671, 0.0559], ["Ga", 0.8319, 0.4976, 0.0555], ["Ga", 0.9993, 0.8344, 0.057], ["Ga", 0.0006, 0.3336, 0.0554], ["N", 0.0, 0.5, 0.0702], ["N", 0.1667, 0.8333, 0.0702], ["N", 0.0, 0.0, 0.0702], ["N", 0.1667, 0.3333, 0.0702], ["N", 0.3333, 0.6667, 0.0702], ["N", 0.3333, 0.1667, 0.0702], ["N", 0.5, 0.5, 0.0702], ["N", 0.6667, 0.8333, 0.0702], ["N", 0.5, 0.0, 0.0702], ["N", 0.6667, 0.3333, 0.0702], ["N", 0.8333, 0.6667, 0.0702], ["N", 0.8333, 0.1667, 0.0702], ["Ga", 0.0, 0.5, 0.1127], ["Ga", 0.1667, 0.8333, 0.1127], ["Ga", 0.0, 0.0, 0.1127], ["Ga", 0.1667, 0.3333, 0.1127], ["Ga", 0.3333, 0.6667, 0.1127], ["Ga", 0.3333, 0.1667, 0.1127], ["Ga", 0.5, 0.5, 0.1127], ["Ga", 0.6667, 0.8333, 0.1127], ["Ga", 0.5, 0.0, 0.1127], ["Ga", 0.6667, 0.3333, 0.1127], ["Ga", 0.8333, 0.6667, 0.1127], ["Ga", 0.8333, 0.1667, 0.1127], ["N", 0.1667, 0.6667, 0.1266], ["N", 0.3333, 1.0, 0.1266], ["N", 0.1667, 0.1667, 0.1266], ["N", 0.3333, 0.5, 0.1266], ["N", 0.5, 0.8333, 0.1266], ["N", 0.5, 0.3333, 0.1266], ["N", 0.6667, 0.6667, 0.1266], ["N", 0.8333, 1.0, 0.1266], ["N", 0.6667, 0.1667, 0.1266], ["N", 0.8333, 0.5, 0.1266], ["N", 0.0, 0.8333, 0.1266], ["N", 1.0, 0.3333, 0.1266], ["Ga", 0.1667, 0.6667, 0.1691], ["Ga", 0.3333, 1.0, 0.1691], ["Ga", 0.1667, 0.1667, 0.1691], ["Ga", 0.3333, 0.5, 0.1691], ["Ga", 0.5, 0.8333, 0.1691], ["Ga", 0.5, 0.3333, 0.1691], ["Ga", 0.6667, 0.6667, 0.1691], ["Ga", 0.8333, 1.0, 0.1691], ["Ga", 0.6667, 0.1667, 0.1691], ["Ga", 0.8333, 0.5, 0.1691], ["Ga", 0.0, 0.8333, 0.1691], ["Ga", 1.0, 0.3333, 0.1691], ["N", 0.0, 0.5, 0.183], ["N", 0.1667, 0.8333, 0.183], ["N", 0.0, 0.0, 0.183], ["N", 0.1667, 0.3333, 0.183], ["N", 0.3333, 0.6667, 0.183], ["N", 0.3333, 0.1667, 0.183], ["N", 0.5, 0.5, 0.183], ["N", 0.6667, 0.8333, 0.183], ["N", 0.5, 0.0, 0.183], ["N", 0.6667, 0.3333, 0.183], ["N", 0.8333, 0.6667, 0.183], ["N", 0.8333, 0.1667, 0.183], ["Ga", 0.0, 0.5, 0.2254], ["Ga", 0.1667, 0.8333, 0.2254], ["Ga", 0.0, 0.0, 0.2254], ["Ga", 0.1667, 0.3333, 0.2254], ["Ga", 0.3333, 0.6667, 0.2254], ["Ga", 0.3333, 0.1667, 0.2254], ["Ga", 0.5, 0.5, 0.2254], ["Ga", 0.6667, 0.8333, 0.2254], ["Ga", 0.5, 0.0, 0.2254], ["Ga", 0.6667, 0.3333, 0.2254], ["Ga", 0.8333, 0.6667, 0.2254], ["Ga", 0.8333, 0.1667, 0.2254], ["N", 0.1667, 0.6667, 0.2393], ["N", 0.3333, 1.0, 0.2393], ["N", 0.1667, 0.1667, 0.2393], ["N", 0.3333, 0.5, 0.2393], ["N", 0.5, 0.8333, 0.2393], ["N", 0.5, 0.3333, 0.2393], ["N", 0.6667, 0.6667, 0.2393], ["N", 0.8333, 1.0, 0.2393], ["N", 0.6667, 0.1667, 0.2393], ["N", 0.8333, 0.5, 0.2393], ["N", 0.0, 0.8333, 0.2393], ["N", 1.0, 0.3333, 0.2393], ["H", 0.3333, 1.0, 0.2615], ["H", 0.1667, 0.1667, 0.2615], ["H", 0.3333, 0.5, 0.2615], ["H", 0.5, 0.8333, 0.2615], ["H", 0.6667, 0.6667, 0.2615], ["H", 0.6667, 0.1667, 0.2615], ["H", 0.8333, 0.5, 0.2615], ["H", 0.0, 0.8333, 0.2615], ["H", 1.0, 0.3333, 0.2615], ["P", 0.8979, 0.1357, 0.8009], ["O", 0.738, 0.2413, 0.7608], ["O", 0.1625, 0.1201, 0.9235], ["O", 0.541, 0.8178, 0.6973], ["Hf", 0.3318, 0.3851, 0.6729], ["Hf", 0.0875, 0.732, 0.8301], ["O", 0.0166, 0.2348, 0.9251], ["O", 0.6475, 0.8044, 0.9598], ["P", 0.9156, 0.6128, 0.7778], ["O", 0.3522, 0.2048, 0.645], ["O", 0.6454, 0.0079, 0.925], ["O", 0.2766, 0.1634, 0.8033], ["O", 0.3304, 0.0868, 0.7315], ["O", 0.1171, 0.6241, 0.6821], ["Hf", 0.156, 0.1253, 0.8372], ["O", 0.1966, 0.3155, 0.8474], ["O", 0.8388, 0.1365, 0.6473], ["O", 0.5015, 0.5242, 0.6461], ["O", 0.1864, 0.8887, 0.6476], ["Hf", 0.8076, 0.1935, 0.9194], ["O", 0.0165, 0.5709, 0.9589], ["O", 0.4541, 0.9882, 0.9619], ["O", 0.9786, 0.7487, 0.7943], ["O", 0.2998, 0.1105, 0.8692], ["O", 0.5165, 0.9841, 0.8727], ["O", 0.5966, 0.3661, 0.8023], ["O", 0.6089, 0.3624, 0.7306], ["Hf", 0.7737, 0.5378, 0.724], ["O", 0.3296, 0.8698, 0.7169], ["Hf", 0.086, 0.4759, 0.7645], ["P", 0.0204, 0.7066, 0.9507], ["O", 0.8542, 0.8688, 0.9135], ["O", 0.5417, 0.9978, 0.6462], ["O", 0.322, 0.7231, 0.902], ["O", 0.4591, 0.6754, 0.8507], ["O", 0.0366, 0.0274, 0.6508], ["Hf", 0.5146, 0.1619, 0.8704], ["O", 0.6725, 0.263, 0.9003], ["O", 0.9566, 0.6147, 0.8622], ["O", 0.1967, 0.8245, 0.8731], ["O", 0.8581, 0.0569, 0.701], ["O", 0.0429, 0.7353, 0.9179], ["O", 0.1406, 0.8376, 0.9641], ["Hf", 0.5461, 0.1679, 0.7347], ["Hf", 0.1066, 0.6136, 0.8914], ["O", 0.7194, 0.6531, 0.7011], ["O", 0.9922, 0.0592, 0.9633], ["Hf", 0.6658, 0.9989, 0.6751], ["O", 0.5137, 0.3529, 0.8558], ["O", 0.3279, 0.1271, 0.9646], ["O", 0.4798, 0.1004, 0.8276], ["O", 0.011, 0.3631, 0.6823], ["O", 0.1815, 0.5908, 0.8527], ["O", 0.4532, 0.475, 0.8169], ["Hf", 0.0066, 0.18, 0.6732], ["O", 0.0156, 0.3162, 0.7372], ["P", 0.0933, 0.1811, 0.9432], ["P", 0.876, 0.9526, 0.8858], ["Hf", 0.5848, 0.6789, 0.6782], ["O", 0.7686, 0.5746, 0.7679], ["P", 0.4884, 0.2418, 0.6646], ["O", 0.6927, 0.5734, 0.837], ["O", 0.4975, 0.3576, 0.6836], ["O", 0.4306, 0.1076, 0.6818], ["O", 0.5758, 0.5225, 0.9611], ["O", 0.1894, 0.2001, 0.6914], ["O", 0.3549, 0.6662, 0.6534], ["O", 0.7044, 0.5719, 0.897], ["O", 0.3548, 0.6978, 0.9609], ["Hf", 0.6939, 0.6765, 0.9356], ["Hf", 0.3131, 0.0076, 0.7997], ["O", 0.5603, 0.6981, 0.9079], ["P", 0.2418, 0.9255, 0.732], ["Hf", 0.8357, 0.1558, 0.738], ["Hf", 0.3122, 0.688, 0.6993], ["O", 0.9554, 0.5224, 0.7975], ["O", 0.6896, 0.8387, 0.6498], ["Hf", 0.1935, 0.0186, 0.6759], ["O", 0.9344, 0.4307, 0.8998], ["O", 0.2362, 0.5295, 0.7925], ["Hf", 0.2865, 0.4987, 0.8303], ["O", 0.1167, 0.8915, 0.7112], ["O", 0.8553, 0.0532, 0.7714], ["O", 0.8632, 0.4683, 0.6954], ["O", 0.6183, 0.2878, 0.6464], ["O", 0.5849, 0.2517, 0.9575], ["O", 0.6629, 0.1159, 0.7096], ["O", 0.1371, 0.9282, 0.8273], ["P", 0.5604, 0.4348, 0.8266], ["O", 0.225, 0.5907, 0.7347], ["O", 0.2074, 0.8785, 0.7631], ["P", 0.4478, 0.1182, 0.9501], ["Hf", 0.6568, 0.2152, 0.8042], ["O", 0.2943, 0.818, 0.8195], ["Hf", 0.7796, 0.4476, 0.8775], ["P", 0.9857, 0.4847, 0.6769], ["O", 0.9921, 0.2907, 0.7948], ["Hf", 0.6238, 0.6627, 0.8683], ["O", 0.1725, 0.3317, 0.6452], ["O", 0.3933, 0.5441, 0.6985], ["O", 0.7593, 0.1103, 0.8144], ["O", 0.8267, 0.2337, 0.9611], ["O", 0.8545, 0.0762, 0.8864], ["O", 0.402, 0.0838, 0.9176], ["Hf", 0.1872, 0.9833, 0.8991], ["O", 0.9375, 0.4781, 0.6452], ["O", 0.9679, 0.0746, 0.8196], ["O", 0.0274, 0.9907, 0.8749], ["O", 0.4918, 0.0861, 0.7745], ["Hf", 0.3761, 0.8044, 0.8595], ["O", 0.9775, 0.598, 0.7479], ["O", 0.7769, 0.8498, 0.8617], ["Hf", 0.4929, 0.8145, 0.932], ["O", 0.8758, 0.693, 0.9594], ["O", 0.7153, 0.3041, 0.846], ["O", 0.2042, 0.304, 0.9616]]}, "structure_after_r2scan": {"lattice_angstrom": [[9.567, 5.524, 0.0], [-9.567, 5.524, 0.0], [0.0, 0.0, 46.081]], "sites_fractional": [["Ga", 0.0002, 0.5065, 0.6082], ["Ga", 0.1721, 0.8383, 0.6112], ["Ga", 0.0025, 0.0034, 0.6124], ["Ga", 0.1679, 0.3363, 0.6074], ["Ga", 0.3341, 0.6688, 0.6141], ["Ga", 0.3343, 0.1678, 0.6063], ["Ga", 0.4999, 0.5054, 0.6071], ["Ga", 0.6697, 0.8363, 0.6101], ["Ga", 0.505, 0.9984, 0.6089], ["Ga", 0.6614, 0.3277, 0.6071], ["Ga", 0.8361, 0.6668, 0.6025], ["Ga", 0.8351, 0.1675, 0.6103], ["N", 0.1702, 0.6721, 0.5961], ["N", 0.3393, 0.003, 0.595], ["N", 0.1665, 0.1659, 0.5946], ["N", 0.3328, 0.5048, 0.5948], ["N", 0.5006, 0.8286, 0.5955], ["N", 0.5004, 0.3374, 0.5942], ["N", 0.6705, 0.6703, 0.5947], ["N", 0.8376, 0.0019, 0.5959], ["N", 0.671, 0.1678, 0.5944], ["N", 0.8274, 0.4958, 0.5939], ["N", 0.0025, 0.8364, 0.5961], ["N", 0.9996, 0.3379, 0.5959], ["Ga", 0.169, 0.6683, 0.5537], ["Ga", 0.3348, 1.0, 0.5528], ["Ga", 0.1659, 0.1662, 0.5525], ["Ga", 0.3327, 0.5018, 0.5529], ["Ga", 0.4992, 0.8315, 0.5535], ["Ga", 0.5, 0.3341, 0.552], ["Ga", 0.6659, 0.6678, 0.5519], ["Ga", 0.8342, 0.0002, 0.5535], ["Ga", 0.6674, 0.1658, 0.5525], ["Ga", 0.8326, 0.4981, 0.5514], ["Ga", 0.0026, 0.8364, 0.5527], ["Ga", 0.9993, 0.3333, 0.553], ["N", 0.0, 0.5, 0.5386], ["N", 0.1667, 0.8333, 0.5386], ["N", 0.0, 0.0, 0.5386], ["N", 0.1667, 0.3333, 0.5386], ["N", 0.3333, 0.6667, 0.5386], ["N", 0.3333, 0.1667, 0.5386], ["N", 0.5, 0.5, 0.5386], ["N", 0.6667, 0.8333, 0.5386], ["N", 0.5, 0.0, 0.5386], ["N", 0.6667, 0.3333, 0.5386], ["N", 0.8333, 0.6667, 0.5386], ["N", 0.8333, 0.1667, 0.5386], ["Ga", 0.0, 0.5, 0.4961], ["Ga", 0.1667, 0.8333, 0.4961], ["Ga", 0.0, 0.0, 0.4961], ["Ga", 0.1667, 0.3333, 0.4961], ["Ga", 0.3333, 0.6667, 0.4961], ["Ga", 0.3333, 0.1667, 0.4961], ["Ga", 0.5, 0.5, 0.4961], ["Ga", 0.6667, 0.8333, 0.4961], ["Ga", 0.5, 0.0, 0.4961], ["Ga", 0.6667, 0.3333, 0.4961], ["Ga", 0.8333, 0.6667, 0.4961], ["Ga", 0.8333, 0.1667, 0.4961], ["N", 0.1667, 0.6667, 0.4823], ["N", 0.3333, 1.0, 0.4823], ["N", 0.1667, 0.1667, 0.4823], ["N", 0.3333, 0.5, 0.4823], ["N", 0.5, 0.8333, 0.4823], ["N", 0.5, 0.3333, 0.4823], ["N", 0.6667, 0.6667, 0.4823], ["N", 0.8333, 1.0, 0.4823], ["N", 0.6667, 0.1667, 0.4823], ["N", 0.8333, 0.5, 0.4823], ["N", 0.0, 0.8333, 0.4823], ["N", 1.0, 0.3333, 0.4823], ["Ga", 0.1667, 0.6667, 0.4398], ["Ga", 0.3333, 1.0, 0.4398], ["Ga", 0.1667, 0.1667, 0.4398], ["Ga", 0.3333, 0.5, 0.4398], ["Ga", 0.5, 0.8333, 0.4398], ["Ga", 0.5, 0.3333, 0.4398], ["Ga", 0.6667, 0.6667, 0.4398], ["Ga", 0.8333, 1.0, 0.4398], ["Ga", 0.6667, 0.1667, 0.4398], ["Ga", 0.8333, 0.5, 0.4398], ["Ga", 0.0, 0.8333, 0.4398], ["Ga", 1.0, 0.3333, 0.4398], ["N", 0.0, 0.5, 0.4259], ["N", 0.1667, 0.8333, 0.4259], ["N", 0.0, 0.0, 0.4259], ["N", 0.1667, 0.3333, 0.4259], ["N", 0.3333, 0.6667, 0.4259], ["N", 0.3333, 0.1667, 0.4259], ["N", 0.5, 0.5, 0.4259], ["N", 0.6667, 0.8333, 0.4259], ["N", 0.5, 0.0, 0.4259], ["N", 0.6667, 0.3333, 0.4259], ["N", 0.8333, 0.6667, 0.4259], ["N", 0.8333, 0.1667, 0.4259], ["Ga", 0.0, 0.5, 0.3834], ["Ga", 0.1667, 0.8333, 0.3834], ["Ga", 0.0, 0.0, 0.3834], ["Ga", 0.1667, 0.3333, 0.3834], ["Ga", 0.3333, 0.6667, 0.3834], ["Ga", 0.3333, 0.1667, 0.3834], ["Ga", 0.5, 0.5, 0.3834], ["Ga", 0.6667, 0.8333, 0.3834], ["Ga", 0.5, 0.0, 0.3834], ["Ga", 0.6667, 0.3333, 0.3834], ["Ga", 0.8333, 0.6667, 0.3834], ["Ga", 0.8333, 0.1667, 0.3834], ["N", 0.1667, 0.6667, 0.3695], ["N", 0.3333, 1.0, 0.3695], ["N", 0.1667, 0.1667, 0.3695], ["N", 0.3333, 0.5, 0.3695], ["N", 0.5, 0.8333, 0.3695], ["N", 0.5, 0.3333, 0.3695], ["N", 0.6667, 0.6667, 0.3695], ["N", 0.8333, 1.0, 0.3695], ["N", 0.6667, 0.1667, 0.3695], ["N", 0.8333, 0.5, 0.3695], ["N", 0.0, 0.8333, 0.3695], ["N", 1.0, 0.3333, 0.3695], ["H", 0.3333, 1.0, 0.3474], ["H", 0.1667, 0.1667, 0.3474], ["H", 0.3333, 0.5, 0.3474], ["H", 0.5, 0.8333, 0.3474], ["H", 0.6667, 0.6667, 0.3474], ["H", 0.6667, 0.1667, 0.3474], ["H", 0.8333, 0.5, 0.3474], ["H", 0.0, 0.8333, 0.3474], ["H", 1.0, 0.3333, 0.3474], ["Ga", 0.999, 0.4988, 0.9989], ["Ga", 0.1669, 0.8352, 0.0036], ["Ga", 0.996, 0.0031, 0.0014], ["Ga", 0.1705, 0.3302, 0.9993], ["Ga", 0.3351, 0.6686, 0.9978], ["Ga", 0.3292, 0.1634, 0.0041], ["Ga", 0.5055, 0.4988, 0.9978], ["Ga", 0.6626, 0.8291, 0.9978], ["Ga", 0.4951, 0.9942, 0.0023], ["Ga", 0.6529, 0.3192, 0.9963], ["Ga", 0.8305, 0.6638, 0.0021], ["Ga", 0.8313, 0.1709, 0.997], ["N", 0.1657, 0.6648, 0.0138], ["N", 0.3309, 0.9968, 0.0167], ["N", 0.1638, 0.1643, 0.0157], ["N", 0.3369, 0.5, 0.0116], ["N", 0.5004, 0.8314, 0.0141], ["N", 0.4988, 0.3314, 0.014], ["N", 0.6676, 0.6673, 0.0142], ["N", 0.8259, 0.0005, 0.0127], ["N", 0.6628, 0.1638, 0.0135], ["N", 0.8255, 0.4906, 0.0114], ["N", 0.9959, 0.8341, 0.0146], ["N", 0.0045, 0.3355, 0.0124], ["Ga", 0.1673, 0.6657, 0.0561], ["Ga", 0.3335, 0.9996, 0.058], ["Ga", 0.166, 0.1667, 0.0573], ["Ga", 0.3344, 0.5003, 0.055], ["Ga", 0.5004, 0.8328, 0.0561], ["Ga", 0.5014, 0.3344, 0.0561], ["Ga", 0.6662, 0.6672, 0.0562], ["Ga", 0.8307, 1.0, 0.0554], ["Ga", 0.6667, 0.167, 0.0557], ["Ga", 0.8316, 0.4973, 0.0554], ["Ga", 0.9992, 0.8341, 0.0569], ["Ga", 0.0008, 0.3334, 0.0554], ["N", 0.0, 0.5, 0.0702], ["N", 0.1667, 0.8333, 0.0702], ["N", 0.0, 0.0, 0.0702], ["N", 0.1667, 0.3333, 0.0702], ["N", 0.3333, 0.6667, 0.0702], ["N", 0.3333, 0.1667, 0.0702], ["N", 0.5, 0.5, 0.0702], ["N", 0.6667, 0.8333, 0.0702], ["N", 0.5, 0.0, 0.0702], ["N", 0.6667, 0.3333, 0.0702], ["N", 0.8333, 0.6667, 0.0702], ["N", 0.8333, 0.1667, 0.0702], ["Ga", 0.0, 0.5, 0.1127], ["Ga", 0.1667, 0.8333, 0.1127], ["Ga", 0.0, 0.0, 0.1127], ["Ga", 0.1667, 0.3333, 0.1127], ["Ga", 0.3333, 0.6667, 0.1127], ["Ga", 0.3333, 0.1667, 0.1127], ["Ga", 0.5, 0.5, 0.1127], ["Ga", 0.6667, 0.8333, 0.1127], ["Ga", 0.5, 0.0, 0.1127], ["Ga", 0.6667, 0.3333, 0.1127], ["Ga", 0.8333, 0.6667, 0.1127], ["Ga", 0.8333, 0.1667, 0.1127], ["N", 0.1667, 0.6667, 0.1266], ["N", 0.3333, 1.0, 0.1266], ["N", 0.1667, 0.1667, 0.1266], ["N", 0.3333, 0.5, 0.1266], ["N", 0.5, 0.8333, 0.1266], ["N", 0.5, 0.3333, 0.1266], ["N", 0.6667, 0.6667, 0.1266], ["N", 0.8333, 1.0, 0.1266], ["N", 0.6667, 0.1667, 0.1266], ["N", 0.8333, 0.5, 0.1266], ["N", 0.0, 0.8333, 0.1266], ["N", 1.0, 0.3333, 0.1266], ["Ga", 0.1667, 0.6667, 0.1691], ["Ga", 0.3333, 1.0, 0.1691], ["Ga", 0.1667, 0.1667, 0.1691], ["Ga", 0.3333, 0.5, 0.1691], ["Ga", 0.5, 0.8333, 0.1691], ["Ga", 0.5, 0.3333, 0.1691], ["Ga", 0.6667, 0.6667, 0.1691], ["Ga", 0.8333, 1.0, 0.1691], ["Ga", 0.6667, 0.1667, 0.1691], ["Ga", 0.8333, 0.5, 0.1691], ["Ga", 0.0, 0.8333, 0.1691], ["Ga", 1.0, 0.3333, 0.1691], ["N", 0.0, 0.5, 0.183], ["N", 0.1667, 0.8333, 0.183], ["N", 0.0, 0.0, 0.183], ["N", 0.1667, 0.3333, 0.183], ["N", 0.3333, 0.6667, 0.183], ["N", 0.3333, 0.1667, 0.183], ["N", 0.5, 0.5, 0.183], ["N", 0.6667, 0.8333, 0.183], ["N", 0.5, 0.0, 0.183], ["N", 0.6667, 0.3333, 0.183], ["N", 0.8333, 0.6667, 0.183], ["N", 0.8333, 0.1667, 0.183], ["Ga", 0.0, 0.5, 0.2254], ["Ga", 0.1667, 0.8333, 0.2254], ["Ga", 0.0, 0.0, 0.2254], ["Ga", 0.1667, 0.3333, 0.2254], ["Ga", 0.3333, 0.6667, 0.2254], ["Ga", 0.3333, 0.1667, 0.2254], ["Ga", 0.5, 0.5, 0.2254], ["Ga", 0.6667, 0.8333, 0.2254], ["Ga", 0.5, 0.0, 0.2254], ["Ga", 0.6667, 0.3333, 0.2254], ["Ga", 0.8333, 0.6667, 0.2254], ["Ga", 0.8333, 0.1667, 0.2254], ["N", 0.1667, 0.6667, 0.2393], ["N", 0.3333, 1.0, 0.2393], ["N", 0.1667, 0.1667, 0.2393], ["N", 0.3333, 0.5, 0.2393], ["N", 0.5, 0.8333, 0.2393], ["N", 0.5, 0.3333, 0.2393], ["N", 0.6667, 0.6667, 0.2393], ["N", 0.8333, 1.0, 0.2393], ["N", 0.6667, 0.1667, 0.2393], ["N", 0.8333, 0.5, 0.2393], ["N", 0.0, 0.8333, 0.2393], ["N", 1.0, 0.3333, 0.2393], ["H", 0.3333, 1.0, 0.2615], ["H", 0.1667, 0.1667, 0.2615], ["H", 0.3333, 0.5, 0.2615], ["H", 0.5, 0.8333, 0.2615], ["H", 0.6667, 0.6667, 0.2615], ["H", 0.6667, 0.1667, 0.2615], ["H", 0.8333, 0.5, 0.2615], ["H", 0.0, 0.8333, 0.2615], ["H", 1.0, 0.3333, 0.2615], ["P", 0.8875, 0.082, 0.7938], ["O", 0.7362, 0.218, 0.7613], ["O", 0.1566, 0.1012, 0.9237], ["O", 0.5373, 0.8118, 0.6967], ["Hf", 0.3365, 0.3789, 0.6733], ["Hf", 0.0812, 0.7055, 0.8309], ["O", 0.0104, 0.2121, 0.9225], ["O", 0.6402, 0.7843, 0.9585], ["P", 0.9151, 0.5704, 0.7766], ["O", 0.3536, 0.1947, 0.648], ["O", 0.6527, 0.9996, 0.9309], ["O", 0.2957, 0.145, 0.8077], ["O", 0.3327, 0.0867, 0.7368], ["O", 0.1126, 0.6539, 0.6884], ["Hf", 0.1505, 0.0965, 0.836], ["O", 0.1752, 0.2852, 0.8453], ["O", 0.8429, 0.1501, 0.6499], ["O", 0.5011, 0.5278, 0.6464], ["O", 0.1854, 0.8918, 0.6486], ["Hf", 0.8076, 0.1802, 0.9199], ["O", 0.0143, 0.5645, 0.9593], ["O", 0.4454, 0.9844, 0.9629], ["O", 0.9737, 0.7025, 0.7945], ["O", 0.2838, 0.0811, 0.8701], ["O", 0.4902, 0.9312, 0.8849], ["O", 0.5754, 0.3253, 0.8039], ["O", 0.6093, 0.3402, 0.73], ["Hf", 0.7658, 0.5207, 0.7244], ["O", 0.333, 0.8718, 0.7196], ["Hf", 0.0851, 0.4417, 0.7589], ["P", 0.0143, 0.6976, 0.9505], ["O", 0.8522, 0.8453, 0.9127], ["O", 0.5411, 0.995, 0.6466], ["O", 0.3008, 0.6773, 0.9013], ["O", 0.4444, 0.6523, 0.8496], ["O", 0.0294, 0.027, 0.652], ["Hf", 0.4891, 0.1099, 0.8755], ["O", 0.6661, 0.2277, 0.8967], ["O", 0.9493, 0.5957, 0.8635], ["O", 0.191, 0.8026, 0.8736], ["O", 0.8557, 0.0419, 0.6995], ["O", 0.0357, 0.7208, 0.9176], ["O", 0.1339, 0.8313, 0.9634], ["Hf", 0.5433, 0.1461, 0.7359], ["Hf", 0.093, 0.5876, 0.8921], ["O", 0.7137, 0.6461, 0.7048], ["O", 0.9864, 0.0467, 0.963], ["Hf", 0.6695, 0.9939, 0.6745], ["O", 0.5342, 0.3094, 0.859], ["O", 0.3259, 0.13, 0.9651], ["O", 0.4921, 0.0584, 0.8327], ["O", 0.0278, 0.4086, 0.6726], ["O", 0.1675, 0.5646, 0.8517], ["O", 0.4574, 0.4501, 0.8301], ["Hf", 0.0098, 0.2154, 0.6797], ["O", 0.002, 0.2898, 0.7228], ["P", 0.0872, 0.1655, 0.9425], ["P", 0.8598, 0.9222, 0.8845], ["Hf", 0.5882, 0.6751, 0.6799], ["O", 0.7645, 0.53, 0.7694], ["P", 0.4961, 0.239, 0.667], ["O", 0.6985, 0.5325, 0.8395], ["O", 0.509, 0.3634, 0.6836], ["O", 0.4487, 0.1145, 0.6866], ["O", 0.5728, 0.5068, 0.9613], ["O", 0.1866, 0.2041, 0.6934], ["O", 0.3288, 0.6676, 0.6533], ["O", 0.6847, 0.5437, 0.8966], ["O", 0.3586, 0.7017, 0.9595], ["Hf", 0.684, 0.6549, 0.9339], ["Hf", 0.3186, 0.981, 0.8013], ["O", 0.5571, 0.6849, 0.9055], ["P", 0.2424, 0.9271, 0.7341], ["Hf", 0.8288, 0.125, 0.7381], ["Hf", 0.3118, 0.6905, 0.6979], ["O", 0.9619, 0.4775, 0.793], ["O", 0.6877, 0.8326, 0.6501], ["Hf", 0.1767, 0.0179, 0.6759], ["O", 0.921, 0.4073, 0.9009], ["O", 0.2175, 0.4707, 0.7905], ["Hf", 0.2699, 0.4708, 0.8302], ["O", 0.1222, 0.9013, 0.7129], ["O", 0.8115, 0.9805, 0.768], ["O", 0.8555, 0.4747, 0.6915], ["O", 0.6202, 0.2835, 0.647], ["O", 0.5822, 0.2454, 0.9567], ["O", 0.6608, 0.0927, 0.7115], ["O", 0.1299, 0.9009, 0.8266], ["P", 0.5617, 0.3958, 0.8304], ["O", 0.2245, 0.5718, 0.7328], ["O", 0.2, 0.8696, 0.7646], ["P", 0.4413, 0.1133, 0.9507], ["Hf", 0.665, 0.1896, 0.8058], ["O", 0.2875, 0.7893, 0.8196], ["Hf", 0.7676, 0.4192, 0.8742], ["P", 0.9929, 0.5251, 0.6748], ["O", 0.9756, 0.2224, 0.7768], ["Hf", 0.6045, 0.6265, 0.8662], ["O", 0.1754, 0.3248, 0.6466], ["O", 0.3916, 0.5432, 0.6968], ["O", 0.7772, 0.0897, 0.8126], ["O", 0.8374, 0.239, 0.961], ["O", 0.8302, 0.0399, 0.8858], ["O", 0.3908, 0.0722, 0.9187], ["Hf", 0.1619, 0.9551, 0.8994], ["O", 0.9639, 0.5588, 0.6438], ["O", 0.9759, 0.0405, 0.8113], ["O", 0.0142, 0.9692, 0.8735], ["O", 0.4934, 0.0612, 0.7768], ["Hf", 0.3633, 0.7747, 0.8604], ["O", 0.9721, 0.5682, 0.7454], ["O", 0.7643, 0.8139, 0.8609], ["Hf", 0.492, 0.8067, 0.9287], ["O", 0.8696, 0.6826, 0.9593], ["O", 0.7621, 0.3128, 0.8396], ["O", 0.1925, 0.2933, 0.9605]]}, "definitions": "The barrier for holes is the channel's valence edge less the insulator's, and that for electrons is the insulator's conduction edge less the channel's. By our own rule, the glass's valence edge passes over one filled level for every 20 anions, which in oxides usually puts it 0.2 to 0.7 eV under the highest, and with nitrogen can put it further. Its conduction edge passes over up to as many empty levels that are spread over fewer than ten atoms.", "run_times": ["r²SCAN and HSE06 on the channel's crystal (4 atoms): 11 s on 16 vCPUs (Intel Xeon).", "melt, quench and vibrations of the glass with PET-MAD, 6 runs (104 atoms): 1,582 to 1,997 s each on 4 vCPUs (AMD EPYC).", "r²SCAN relaxation of the glass in the DFT code, 6 runs (104 atoms): 281 to 667 s each on 16 vCPUs (AMD EPYC, Intel Xeon).", "levels of the glass in the DFT code, once with HSE06 and twice with dielectric-dependent PBE0, 6 runs (104 atoms): 395 to 1,050 s each on 16 vCPUs (AMD EPYC, Intel Xeon).", "melt and quench of the insulator on the channel with PET-MAD, 10 runs (284 atoms): 604 to 2,083 s each on 16 vCPUs (AMD EPYC, Intel Xeon).", "r²SCAN relaxation of the stack in the DFT code, 10 runs (374 atoms): 382 to 933 s each on 16 vCPUs (AMD EPYC, Intel Xeon)."]}